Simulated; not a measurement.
{"formula": "UVO5", "space_group": "Pbcm", "property": "lattice thermal conductivity", "of": {"temperature_K": 300}, "method": {"name": "the phonons' Boltzmann equation with three-phonon, four-phonon and isotope scattering but none by spins, and wave-like tunnelling between branches, on forces from r²SCAN+U", "program": "The DFT code, phono3py 4.13 and FourPhonon 1.3, with our own scripts for the force constants", "known_error": "In our test of r²SCAN near 300 K on 44 crystals that are bonded in three dimensions, it lay typically 13% above single crystals' measured values and 50% above polycrystals', and one in ten was off by a factor of 2. None of those was a metal or a magnet, or held hydrogen."}, "notes": ["The conductivity is a mean over directions, for the perfect lattice as it is at 0 K, whether or not that survives to this temperature.", "The forces are those of the antiferromagnetic state that was calculated, at 0 K. Heat that the spins carry is left out, and so is their scattering of phonons. That scattering would lower the lattice's part, above all where the spins are disordered. In our test at 300 K, MnF₂, MnO and MnTe, and NiO and Fe₂O₃ with a U, came out at 0.7 to 1.4 times their measured conductivities, but Cr₂O₃ at 3.4 times.", "The strongest bonds set the cubic forces' share, which says little of a loosely held atom.", "The carriers' medians are weighted by the heat that each mode carries, and that of the free path needn't be the product of the other two. These medians follow whichever modes still carry the heat, so more scattering can raise them.", "The carriers' speed along a direction is only its part that way, and the figures that name no direction are of the mean.", "Branches are counted from the lowest at each wavevector.", "The phonons' mesh has 231 wavevectors, and a listed mode's share of the heat is that of all its equivalent wavevectors together. The modes nearest Γ also stand for the longer waves that the mesh misses, so their shares, and those of the lowest frequencies, depend on the mesh.", "Tunnelling between branches is in the conductivity, and is left out of the shares of the heat and of the medians.", "The heat capacity and the diffusivity too are the vibrations' alone.", "Wavevectors q are in the reciprocal axes of the conventional cell.", "The vibrations are calculated without spin–orbit coupling, which can shift them with such heavy atoms.", "The remaining notes are on the crystal's structure and ground state.", "The ground state's moments on uranium are the spins alone, without the orbital moments that spin–orbit coupling brings. The real moments on uranium, and their order, may be quite different, or they may vanish.", "In our tests on UO₂, CeO₂ and CeF₃, the gap in r²SCAN+U was about 1 to 3 eV too narrow (against the measured gaps in Chen and Kaltsoyannis, J. Phys. Chem. C 126, 11426, 2022; Lukens et al., Chemical Science, 2023; and Itoh et al., Journal of Luminescence, 2009).", "With spin–orbit coupling a gap in r²SCAN+U is usually too narrow, so it needn't be nearer the real one than the gap without.", "r²SCAN+U can choose the wrong magnetic order, or give one to a crystal that really has none."], "caution": "The crystal's structure or ground state is in some doubt; see the notes after the results.", "values": {"conductivity_W_per_m_K": 6.4, "conductivity_by_axis_W_per_m_K": {"a": 9.3, "b": 3.3, "c": 6.5}, "isotopically_pure_conductivity_W_per_m_K": 6.4, "conductivity_in_100_nm_grains_W_per_m_K": 4.9, "conductivity_by_axis_within_one_100_nm_grain_W_per_m_K": {"a": 7.2, "b": 2.5, "c": 5.0}, "frequency_below_which_heat_is_carried_in_100_nm_grains_cm-1": {"50%": 82, "90%": 286}, "percent_of_heat_by_the_lowest_three_branches_in_100_nm_grains": 34, "lattice_thermal_diffusivity_mm2_per_s": 2.6, "isochoric_heat_capacity_MJ_per_m3_K": 2.43, "heat_carriers": {"median_free_path_nm": 28, "median_speed_km_per_s": 2.9, "median_lifetime_ps": 6.1, "percent_of_heat_capacity_that_carries_half_the_heat": 1.7}, "heat_carriers_along_the_best_direction": {"median_speed_km_per_s": 3.7, "median_lifetime_ps": 5.7, "percent_of_heat_capacity_that_carries_half_the_heat": 0.91}, "heat_carriers_along_the_worst_direction": {"median_speed_km_per_s": 2.0, "median_lifetime_ps": 8.7, "percent_of_heat_capacity_that_carries_half_the_heat": 0.38}, "frequency_below_which_heat_is_carried_cm-1": {"50%": 74, "90%": 210}, "percent_of_heat_by_frequency_cm-1": {"0 to 50": 25, "50 to 100": 44, "100 to 150": 14, "150 to 200": 7, "200 to 250": 3, "250 to 300": 1, "300 to 350": 2, "350 to 400": 1, "over 400": 4}, "percent_of_heat_by_branch": {"1": 22, "2": 15, "3": 8, "4": 5, "5": 8, "6": 6, "7 to 84": 37}, "modes_that_carry_the_most_heat": [{"branch": 1, "at": "q = (1/11, 0, 1/7)", "equivalent_wavevectors": 4, "frequency_cm-1": 29, "speed_km_per_s": 3.3, "lifetime_ps": 47, "percent_of_heat": 2.6}, {"branch": 2, "at": "q = (0, 0, 1/7)", "equivalent_wavevectors": 2, "frequency_cm-1": 25, "speed_km_per_s": 3.6, "lifetime_ps": 65, "percent_of_heat": 2.2}, {"branch": 1, "at": "q = (1/11, 0, 0)", "equivalent_wavevectors": 2, "frequency_cm-1": 15, "speed_km_per_s": 2.1, "lifetime_ps": 170, "percent_of_heat": 2.1}, {"branch": 2, "at": "q = (1/11, 0, 0)", "equivalent_wavevectors": 2, "frequency_cm-1": 17, "speed_km_per_s": 2.3, "lifetime_ps": 130, "percent_of_heat": 1.9}, {"branch": 1, "at": "q = (0, 1/3, 0)", "equivalent_wavevectors": 2, "frequency_cm-1": 18, "speed_km_per_s": 2.1, "lifetime_ps": 100, "percent_of_heat": 1.8}, {"branch": 1, "at": "q = (0, 0, 1/7)", "equivalent_wavevectors": 2, "frequency_cm-1": 15, "speed_km_per_s": 2.2, "lifetime_ps": 140, "percent_of_heat": 1.7}, {"branch": 1, "at": "q = (0, 1/3, 1/7)", "equivalent_wavevectors": 4, "frequency_cm-1": 23, "speed_km_per_s": 2.1, "lifetime_ps": 59, "percent_of_heat": 1.5}, {"branch": 2, "at": "q = (1/11, 1/3, 1/7)", "equivalent_wavevectors": 8, "frequency_cm-1": 53, "speed_km_per_s": 3.9, "lifetime_ps": 9.4, "percent_of_heat": 1.4}], "heat_capacity_weighted_anharmonic_linewidth_percent_of_frequency": 2.6, "cubic_forces_at_classical_thermal_displacements_percent_of_harmonic": 14, "four_phonon_percent_of_heat_carrying_phonons_scattering": 7, "tunnelling_percent_of_conductivity": 9}, "structure": {"cell": {"a": 4.14, "b": 12.382, "c": 7.207}, "sites": [["U", "4d", -0.0139, 0.026, 0.25], ["V", "4c", 0.1173, 0.25, 0], ["O", "4c", 0.4995, 0.25, 0], ["O", "4d", -0.025, 0.7171, 0.25], ["O", "4d", 0.513, 0.526, 0.25], ["O", "8e", -0.0176, 0.6037, 0.541]], "relaxed_in": "r²SCAN+U (U = 1 eV on uranium and 1 eV on V)", "starting_structure": "a measured one from the Crystallography Open Database"}, "ground_state": {"method": "r²SCAN+U", "program": "dft", "energy_above_hull_meV_per_atom": 0, "magnetic_order": "antiferromagnetic"}, "notes_on_the_results": {"notes": ["The force constants were fitted to the forces in 24 randomly displaced supercells, with Born charges found by perturbation theory with PBEsol+U, on the crystal as relaxed in that, with a U of 4 eV on uranium and 2.4 eV on V.", "The conductivity would be 9% higher without four-phonon scattering, and 3% lower in the relaxation-time approximation.", "Our own correction for the longest sound waves, which phono3py's mesh samples poorly, gives 9% of the conductivity.", "The grains' walls are taken to scatter every phonon. The conductivity in grains includes 0.56 W/(m K) of tunnelling, which was calculated again with the walls' scattering added to the modes' widths. The values by axis within one grain include tunnelling.", "Tunnelling isn't calculated again for the mean values without four-phonon scattering and with one isotope of each element, but is held at 0.55 W/(m K).", "By the fitted force constants, the lowest optical mode at Γ is 46 cm⁻¹, moving the atoms mostly along a, with 88% of its kinetic energy on U and 11% on O; and the lowest mode of the waves that double the cell, at q = (0, 1/2, 0), is 28 cm⁻¹, moving the atoms mostly along a, with 69% of its kinetic energy on U, 20% on O and 11% on V. Under 40 cm⁻¹ the fit can be off by tens of cm⁻¹, and can hide a weak instability. A mode can be low because its atoms are heavy, so these shares needn't show which atom is held most loosely.", "A separate calculation of its harmonic spectrum, by frozen waves, found no imaginary mode at its own wavevectors.", "The remaining notes are on the crystal's structure and ground state.", "The ground state's band edges weren't searched for again with spin–orbit coupling, so its gap with that may be too wide."]}, "run_times": {"this_property": ["Drawing of randomly displaced supercells: 3 s on 4 vCPUs (AMD EPYC).", "r²SCAN+U single point, 20 runs (spin-polarised): from 22 min (280 atoms, 2 k-points) to 2.7 h (280 atoms, 2×2×2 k-mesh) on 32 vCPUs, summing to 15 h.", "r²SCAN+U single point, 10 runs (spin-polarised): from 26 min (168 atoms, 4 k-points) to 69 min (224 atoms, 3 k-points) on 16 vCPUs (AMD EPYC), summing to 7.1 h.", "PBEsol+U single point, 3 runs (56 atoms, spin-polarised): from 52 s (18 k-points) to 93 s (72 k-points) on 16 vCPUs (AMD EPYC), summing to 3.3 min.", "PBEsol+U search for the lowest filling of the orbitals (56 atoms, 4 k-points, spin-polarised, light settings): 3.1 min on 16 vCPUs (AMD EPYC).", "PBEsol+U relaxation (56 atoms, 18 k-points, spin-polarised, 7 steps): 3.5 min on 16 vCPUs (AMD EPYC).", "PBEsol+U single point with band energies, 2 runs (56 atoms, 72 k-points, spin-polarised): 2.5 min (bands at 14 k-points) and 7.0 min (bands at 61 k-points) on 16 vCPUs (AMD EPYC).", "PBEsol+U DFPT permittivity and Born charges with their ground state (56 atoms, 24 k-points, 96-point k-mesh for the field's response in a reduced basis, spin-polarised): 16 min on 32 vCPUs (AMD EPYC).", "phono3py and FourPhonon, phonon Boltzmann transport with three-phonon scattering and randomly sampled four-phonon processes, after a fit of force constants to given forces (28 atoms, 231 three-phonon q-points): 6.1 min on 16 vCPUs (AMD EPYC).", "Together these used 601 vCPU-hours."]}}